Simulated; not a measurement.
{"formula": "Zr2Rh4Pd2B", "space_group": "I4/mmm", "property": "orbital make-up of the electronic states", "method": {"name": "r²SCAN, with Löwdin's projections of the states", "program": "our DFT code", "known_error": "In our tests on 61 crystals, our DFT code and VASP agreed within 0.05 eV on a centre and 1 point on a share nine times in ten, but another choice of orbitals often changes a share by 10 to 60% of itself, and typically moves a centre by 0.1 eV, or by 0.3 for an early metal's d and 0.7 for a metal's p."}, "notes": ["Our DFT code projects the states on free atoms' orbitals, made orthogonal by Löwdin's method, and our own script averages over energy, so counts and shares are approximate.", "A shell's centre is the mean energy of the middle 80% of its filled states, over all its element's atoms, and its marks are the means around their 10% and 90% points. Its count includes its share of the bonds, so a formally empty shell has one too.", "Energies are from the Fermi level, and states are counted down to −12 eV, or −17 for Zr 4d and B 2p. A shell may have gaps between its marks, so its centre is a mean and needn't be a level. Weight in a distant band can pull a mark far out, and the centre too.", "Densities of states are of both spins, and are converged to about 5%, except beside narrow peaks and in dips. Those at the Fermi level are averaged over about 0.1 eV, so beside a steep edge they take in its tail.", "The rest of the states lies in shells that aren't named, such as most elements' outer s, or in no orbital, as between the atoms. Most metals' empty p shells aren't projected on, so their neighbours' counts and shares take in part of that weight."], "values": {"filled_shells": {"Zr 4d": {"electrons_per_atom": 2.8, "centre_eV": -2.94, "lower_mark_eV": -5.1, "upper_mark_eV": -1.0}, "Rh 4d": {"electrons_per_atom": 8.3, "centre_eV": -2.62, "lower_mark_eV": -4.9, "upper_mark_eV": -0.8}, "Pd 4d": {"electrons_per_atom": 9.2, "centre_eV": -3.63, "lower_mark_eV": -5.3, "upper_mark_eV": -1.4}, "B 2p": {"electrons_per_atom": 2.4, "centre_eV": -4.91, "lower_mark_eV": -6.3, "upper_mark_eV": -1.6}}, "states_at_the_fermi_level_per_eV_per_atom": 0.48, "mean_states_per_eV_per_atom_in_ranges_from_the_fermi_level": {"−1.5 to 0 eV": 0.87, "−0.3 to 0 eV": 0.83, "0 to 0.3 eV": 0.23, "0 to 1.5 eV": 0.29}, "shares_at_the_fermi_level_percent": {"Rh 4d": 65, "Pd 4d": 20, "Zr 4d": 6, "B 2p": 2, "the rest": 7}, "states_at_the_fermi_level_per_eV_per_atom_of_its_element": {"Zr 4d": 0.12, "Rh 4d": 0.71, "Pd 4d": 0.44, "B 2p": 0.077}}, "structure": {"cell": {"a": 5.736, "c": 7.971}, "sites": [["Zr", "4d", 0, 0.5, 0.25], ["Rh", "8h", 0.2538, 0.2538, 0], ["Pd", "4e", 0, 0, 0.2612], ["B", "2a", 0, 0, 0]], "relaxed_in": "r²SCAN", "starting_structure": "a calculated one from the Alexandria database"}, "ground_state": {"method": "r²SCAN", "program": "our DFT code", "energy_above_hull_meV_per_atom": 6, "magnetic_order": "none"}, "notes_on_the_results": {"notes": ["Within 1.5 eV of the Fermi level the density of states, per eV and atom and averaged over about 0.1 eV, is highest (1.46) at the upper end of that range. Within 1.5 eV of the Fermi level it is lowest (0.030) at +0.85 eV."]}, "run_times": {"this_property": ["Our DFT code, r²SCAN single point with density of states (9 atoms, 9×9×9 k-mesh, 16×16×16 k-mesh for the density of states): 26 s on 16 vCPUs (AMD EPYC)."]}}